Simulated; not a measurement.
{"formula": "BaSrAuSb", "space_group": "F-43m", "property": "relaxed structure and formation energy", "method": {"name": "r²SCAN+rVV10", "program": "our DFT code", "known_error": "On compounds with a large volume per atom in our tests, it missed measured formation enthalpies by 0.06 eV per atom and volumes by 1.7% on average. Its competing phases and elements may have used one too. Put on one zero, their energies agreed within 0.13 meV per atom in nine of ten, but about one magnetic run in fifty ended in another state."}, "notes": ["A learned potential took the relaxation's first steps, and DFT finished it. No distortion of lower symmetry was looked for, except any that an order of spins or orbitals brings, so the crystal may be unstable against one.", "The values with spin–orbit coupling rest on a further run, with no atom moved. All the others leave it out. In our tests on six compounds, our DFT code and VASP differed by 0.01 eV per atom on average in the coupling's effect on the formation energy.", "The hull is built from a list of measured and predicted phases of these elements, in the same method. Most of those were relaxed by a learned potential and then loosely by DFT, which in a few left the potential's cell as it was.", "In our tests the cohesive energies of 22 transition metals missed by 0.4 eV per atom on average, and a compound carries its elements' errors in proportion.", "Our list of phases has no other structure of this formula, so none was compared.", "Without spin–orbit coupling, a narrow gap in r²SCAN+rVV10 of a compound of Sb, Te, Hg or Tl can be too wide as well as too narrow."], "structure": {"cell": {"a": 8.028}, "sites": [["Ba", "4a", 0, 0, 0], ["Sr", "4b", 0.5, 0.5, 0.5], ["Au", "4c", 0.25, 0.25, 0.25], ["Sb", "4d", 0.75, 0.75, 0.75]], "relaxed_in": "r²SCAN+rVV10", "before_relaxation": {"source": "a calculated one from the Alexandria database", "space_group": "F-43m", "cell": {"a": 8.131}, "sites": [["Ba", "4a", 0, 0, 0], ["Sr", "4b", 0.5, 0.5, 0.5], ["Au", "4c", 0.25, 0.25, 0.25], ["Sb", "4d", 0.75, 0.75, 0.75]]}}, "values": {"formation_energy_eV_per_atom": -1.066, "energy_above_hull_meV_per_atom": 29, "cohesive_energy_eV_per_atom": 3.76, "band_gap_eV": 0.84, "gap_is_direct": false, "least_direct_gap_eV": 1.22, "density_g_per_cm3": 6.98, "volume_Å3_per_atom": 32.34, "magnetic_order": "none", "formation_energy_with_spin_orbit_eV_per_atom": -1.046, "band_gap_with_spin_orbit_eV": 0.79, "least_direct_gap_with_spin_orbit_eV": 0.93, "dimensions_of_bonding": 3, "is_polar": false, "nearest_neighbours_Å": {"Ba–Au": 3.48, "Ba–Sb": 3.48, "Sr–Au": 3.48}, "neighbours": {"Ba": "4 Au at 3.48 Å, 4 Sb at 3.48 Å and 6 Sr at 4.01 Å", "Sr": "4 Au at 3.48 Å, 4 Sb at 3.48 Å and 6 Ba at 4.01 Å", "Au": "4 Sr at 3.48 Å and 4 Ba at 3.48 Å", "Sb": "4 Ba at 3.48 Å and 4 Sr at 3.48 Å"}, "lowest_mixture_of_other_formulas": [{"formula": "Ba5AuSb3", "space_group": "P6_3/mcm", "share_of_atoms": 0.45, "formation_energy_eV_per_atom": -1.232, "structure_is_from": "our own calculations"}, {"formula": "Sr8AuSb5", "space_group": "I-4", "share_of_atoms": 0.28, "formation_energy_eV_per_atom": -1.204, "structure_is_by_analogy": true}, {"formula": "SrAu2", "space_group": "Imma", "share_of_atoms": 0.27, "formation_energy_eV_per_atom": -0.754, "structure_is_from": "the Materials Project"}], "energy_above_that_mixture_meV_per_atom": 29}, "notes_on_the_results": {"notes": ["The formation energy is relative to bcc Ba, fcc Sr (ferromagnetic in r²SCAN+rVV10, unlike the real metal; the moments lower it by about 8 meV per atom), fcc Au and rhombohedral Sb.", "No moments survive from a start with parallel spins.", "The band gap is indirect, from L to a point near k = (0.42, 0, 0). The least direct gap lies at a point near k = (0.42, 0.03, 0). Here k is in the reciprocal axes of the conventional cell."]}, "run_times": {"relaxation_and_ground_state": ["The learned potential PET-MAD, first guess at the structure, which DFT may not use (4 atoms): 18 s on 4 vCPUs (AMD EPYC).", "Our DFT code, r²SCAN+rVV10 single point, 3 runs (4 atoms): from 5 s (5×5×5 k-mesh) to 8 s (7×7×7 k-mesh) on 4 vCPUs (AMD EPYC), summing to 21 s.", "Our DFT code, r²SCAN+rVV10 relaxation (4 atoms, 4×4×4 k-mesh, 4 steps): 10 s on 4 vCPUs (AMD EPYC).", "Our DFT code, r²SCAN+rVV10 single point with band energies, 5 runs (4 atoms, 6×6×6 k-mesh): from 8 s (bands at 32 k-points) to 15 s (bands at 47 k-points) on 4 vCPUs (AMD EPYC), summing to 62 s.", "Our DFT code, r²SCAN+rVV10+SOC single point with band energies (4 atoms, 5×5×5 k-mesh, bands at 12 k-points): 11 s on 4 vCPUs (AMD EPYC).", "Together these used 8.1 vCPU-minutes."]}}